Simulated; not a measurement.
{"material": "amorphous SiO₂/largely crystalline HfO₂ with an oxide layer of 50% Dy and 50% Gd", "family": "dipole layers between amorphous silica and largely crystalline hafnia", "design": {"dopant": "Dy", "codopant": "Gd", "share": 50}, "added_cations_1e14_per_cm2": {"Dy": 3.63, "Gd": 3.63}, "method": "Learned potentials made this structure. NEP89 quenched the two films, and PET-MAD relaxed them, and then, with every mass set to 25 u, melted the middle of the stack at 5000 K, held it at 3200 K for 4.5 ps, cooled it to 1400 K in 9 ps and then to 100 K, and relaxed it. r²SCAN in VASP at 420 eV (PAW, Γ point, dipole correction) then relaxed it for up to 12 steps, towards 0.12 eV/Å. Atoms tagged 0 stayed where the potentials put them, and those tagged 2 moved as one body. A threshold shift is the vacuum step of a blank, which is the same stack with a layer of HfO₂, less this stack's. The learned potential is poor for open 4f shells, so it melted Y in place of Dy, and only the DFT relaxation tells the two apart. There Dy is trivalent, with its 4f electrons held in the core, so their levels are left out of the gap. The learned potential is poor for open 4f shells, so it melted Y in place of Gd, and only the DFT relaxation tells the two apart. There Gd is trivalent, with its 4f electrons held in the core, so their levels are left out of the gap. Our DFT code has no PAW file of Eu, Gd or Yb with 4f in the core, so VASP calculated these cells. The undoped ones are our DFT code's.", "check_against_measurements": "This method missed its check: for six elements, differences between mean shifts were 0.32 V off, where 0.25 was allowed and predicting no change gives 0.44. That supports a large change's direction, and not its size. The other quantities are unchecked. Measured with Dy alone, in other stacks: about −0.25 V from a 1 nm cap, of which an unknown share reached the interface (Van Elshocht et al., Journal of Vacuum Science and Technology B 27, 209, 2009). Measured with Gd alone, in other stacks: about −0.35 V from a cap of unknown dose, though +0.11 V without the gate's silicon overlayer (Caraveo-Frescas et al., Applied Physics Letters, 2012).", "limits": "There is no silicon channel, gate metal or fixed charge, and the layer was put at the interface by hand. The potentials have no explicit long-range electrostatics. PET-MAD's energies favour large dipoles more than r²SCAN's do, so it probably exaggerates differences between layers. The slab's free faces can set its gap. The melt's height is fixed by an assumed volume for each oxide, which the added thickness mostly repeats.", "note": "This is one small glass. Its step scatters from glass to glass by 0.6 to 1.2 V, depending on the layer, so only the mean of many is a prediction. A state's shares are of its weight inside VASP's PAW spheres, and another division would give other shares.", "caution": "Some of these results are doubtful; see the notes after them.", "zero_of_the_shifts": "The blank only adds HfO₂ to HfO₂, which should shift nothing, yet its vacuum step lies 0.26 ± 0.05 V from that of the stack with no layer, for an unknown cause. So the zero of these shifts is unsure by about that much, and those from the blank were mostly more negative than the measured ones.", "threshold_shift_of_all_cells_V": {"mean": -0.397, "standard_error": 0.07, "cells": 128, "mean_from_the_stack_with_no_layer": -0.133}, "r2SCAN": {"vacuum_step_hafnia_less_silica_eV": -1.331, "slab_gap_eV": 3.949, "highest_filled_state_shares": {"O": 0.94, "Si": 0.0, "Hf": 0.04, "Gd": 0.01, "Dy": 0.01}, "lowest_empty_state_shares": {"O": 0.14, "Si": 0.0, "Hf": 0.86, "Gd": 0.0, "Dy": 0.0}, "threshold_shift_V": 0.036, "largest_force_left_eV_per_angstrom": 0.072, "dopants": {"Dy": {"effective_coordination_number": 5.78, "oxygen_bond_angstrom": 2.288, "share_of_its_oxygens_on_Si": 0.38, "share_of_its_oxygens_on_Hf": 0.57}, "Gd": {"effective_coordination_number": 5.03, "oxygen_bond_angstrom": 2.277, "share_of_its_oxygens_on_Si": 0.63, "share_of_its_oxygens_on_Hf": 0.42}}, "Si_O_Si_bridges": 42, "oxygens_on_one_Si": 13, "O_O_bonds": 0}, "structure_from_the_learned_potentials": {"cell_angstrom": [10.5, 10.5, 29.0], "elements": "O O Si O O O O Si O O O Si O O O Si O Si Si O O O O O O O Si O Si Si O O O Si O O Si O Si O Si O O O O Si O O Si O Si O O O O Si O O Si O O Si Si O O Si Si O Si Si O O O O Hf O O O O O O O O O Hf Hf O Hf Hf O O Hf O Hf O O O Hf O Hf Hf O O O O O O Hf Hf O O O Hf Hf O O Hf O Hf O O Hf O O O Hf O O O O Hf Hf O Hf O O O Hf O O O O Hf Hf Gd Gd Dy O Gd O O O O O Dy Dy O O Dy O O O O Gd", "tags": "10001001100001100100101100100110101011111001100111110011100001001111001122121112221222121112211211212121222122111212121122221221111222112111212111111111111111111111", "positions_angstrom": [[4.6, 8.176, 11.712], [10.329, 9.98, 5.517], [3.38, 1.358, 6.22], [6.757, 5.049, 8.414], [0.795, 9.42, 9.973], [6.169, 8.656, 5.716], [4.841, 9.188, 7.899], [3.557, 9.351, 11.422], [7.682, 7.076, 10.509], [3.032, 5.545, 5.292], [8.821, 7.913, 5.593], [7.364, 7.682, 6.26], [7.902, 3.769, 6.445], [1.217, 5.184, 12.649], [4.259, 2.309, 11.525], [0.332, 0.782, 6.335], [10.494, 8.426, 7.625], [5.182, 2.517, 10.219], [10.331, 9.633, 8.714], [9.469, 2.91, 8.441], [9.56, 4.696, 10.758], [4.723, 3.605, 9.041], [5.329, 6.057, 10.456], [5.493, 1.105, 9.472], [10.488, 4.592, 6.737], [1.016, 7.548, 5.326], [10.219, 3.553, 9.768], [3.54, 8.05, 5.954], [9.413, 3.357, 6.88], [6.223, 7.689, 14.242], [9.47, 3.329, 12.974], [0.295, 0.471, 7.939], [10.499, 2.289, 10.747], [10.304, 8.426, 5.995], [6.413, 6.89, 12.762], [1.853, 0.997, 5.899], [0.643, 8.495, 11.285], [6.272, 8.838, 10.136], [3.943, 1.587, 12.974], [0.255, 1.192, 13.227], [9.734, 1.932, 12.177], [9.912, 2.078, 6.013], [6.963, 6.157, 5.956], [9.242, 6.128, 12.876], [0.971, 4.427, 9.193], [3.625, 4.202, 6.058], [1.872, 6.428, 7.457], [2.175, 8.584, 11.923], [7.646, 8.31, 9.403], [3.497, 10.041, 9.951], [5.78, 4.753, 9.632], [8.403, 1.069, 12.028], [3.558, 1.579, 7.827], [3.666, 2.724, 5.368], [6.406, 3.604, 10.728], [4.356, 0.178, 8.717], [5.292, 1.43, 13.826], [4.324, 0.111, 5.753], [2.386, 6.914, 5.973], [5.187, 4.408, 6.425], [7.48, 7.823, 7.859], [10.384, 5.732, 11.842], [4.714, 9.126, 6.298], [2.556, 3.998, 7.281], [10.243, 9.097, 12.443], [7.944, 5.533, 15.816], [6.048, 7.448, 11.137], [3.474, 0.044, 12.55], [6.7, 4.818, 6.802], [1.29, 4.928, 7.693], [0.366, 6.971, 10.887], [8.822, 9.448, 9.339], [6.384, 5.757, 23.644], [1.134, 8.511, 21.883], [2.719, 5.251, 17.34], [1.126, 5.783, 21.692], [4.644, 7.618, 14.741], [10.329, 2.582, 15.937], [9.612, 4.498, 19.875], [4.638, 8.513, 21.872], [4.636, 0.538, 21.687], [6.384, 0.507, 23.639], [6.682, 9.231, 13.995], [2.882, 5.758, 23.638], [9.887, 9.631, 22.181], [8.132, 1.794, 23.276], [4.684, 4.681, 17.929], [8.133, 7.043, 23.274], [1.235, 0.008, 19.471], [8.174, 10.239, 17.872], [2.376, 4.885, 15.332], [4.634, 1.796, 23.27], [4.633, 3.261, 21.881], [4.466, 0.554, 19.599], [6.436, 4.608, 19.9], [9.884, 8.196, 23.708], [2.971, 5.995, 19.512], [7.999, 0.813, 19.549], [6.382, 8.198, 23.696], [5.006, 6.096, 19.483], [4.634, 7.048, 23.265], [7.947, 1.008, 15.214], [6.382, 2.948, 23.705], [8.442, 2.311, 18.164], [1.13, 3.258, 21.881], [9.881, 5.754, 23.644], [8.14, 8.508, 21.883], [6.876, 8.564, 18.197], [9.879, 4.378, 22.174], [9.88, 2.946, 23.701], [6.663, 7.227, 19.846], [9.802, 7.247, 20.312], [8.382, 6.114, 19.595], [2.88, 4.379, 22.174], [1.06, 8.654, 18.616], [2.887, 8.197, 23.695], [9.482, 0.883, 16.587], [9.887, 0.505, 23.653], [6.067, 0.676, 15.473], [1.242, 7.854, 14.557], [2.881, 2.947, 23.701], [2.887, 9.63, 22.17], [8.139, 0.532, 21.696], [4.635, 5.783, 21.688], [0.766, 0.755, 17.685], [1.132, 1.794, 23.273], [2.888, 0.506, 23.638], [6.115, 1.891, 19.468], [2.993, 10.219, 15.545], [6.443, 9.873, 19.864], [6.35, 3.389, 18.097], [6.384, 4.379, 22.175], [8.13, 3.254, 21.881], [1.131, 7.045, 23.272], [9.812, 10.402, 20.073], [7.189, 6.974, 15.394], [8.131, 5.782, 21.692], [1.134, 7.014, 19.731], [5.431, 2.092, 16.776], [2.974, 9.626, 20.178], [1.129, 0.536, 21.692], [2.807, 1.583, 19.303], [6.39, 9.63, 22.17], [3.97, 8.692, 16.541], [10.111, 3.997, 17.699], [2.67, 6.513, 13.964], [8.635, 10.065, 13.518], [10.104, 9.833, 15.453], [0.901, 3.435, 14.161], [3.965, 10.282, 17.862], [8.477, 7.436, 17.945], [7.633, 4.887, 17.376], [5.02, 7.549, 18.012], [0.759, 5.968, 18.055], [1.46, 9.957, 13.962], [0.187, 7.641, 16.514], [1.82, 3.529, 17.608], [2.749, 2.227, 13.832], [2.749, 1.549, 17.012], [7.382, 4.492, 14.736], [9.572, 5.689, 15.958], [5.958, 9.428, 16.5], [2.608, 7.229, 16.682], [7.747, 4.692, 12.648]]}, "structure_after_r2SCAN": {"cell_angstrom": [10.5, 10.5, 29.0], "elements": "O O Si O O O O Si O O O Si O O O Si O Si Si O O O O O O O Si O Si Si O O O Si O O Si O Si O Si O O O O Si O O Si O Si O O O O Si O O Si O O Si Si O O Si Si O Si Si O O O O Hf O O O O O O O O O Hf Hf O Hf Hf O O Hf O Hf O O O Hf O Hf Hf O O O O O O Hf Hf O O O Hf Hf O O Hf O Hf O O Hf O O O Hf O O O O Hf Hf O Hf O O O Hf O O O O Hf Hf Gd Gd Dy O Gd O O O O O Dy Dy O O Dy O O O O Gd", "tags": "10001001100001100100101100100110101011111001100111110011100001001111001122121112221222121112211211212121222122111212121122221221111222112111212111111111111111111111", "positions_angstrom": [[4.632, 8.114, 11.69], [10.329, 9.98, 5.517], [3.38, 1.358, 6.22], [6.757, 5.049, 8.414], [0.859, 9.422, 9.908], [6.169, 8.656, 5.716], [4.841, 9.188, 7.899], [3.597, 9.284, 11.338], [7.705, 7.033, 10.443], [3.032, 5.545, 5.292], [8.821, 7.913, 5.593], [7.364, 7.682, 6.26], [7.902, 3.769, 6.445], [1.262, 5.183, 12.418], [4.201, 2.299, 11.496], [0.332, 0.782, 6.335], [10.494, 8.426, 7.625], [5.161, 2.504, 10.209], [10.331, 9.633, 8.714], [9.469, 2.91, 8.441], [9.522, 4.668, 10.67], [4.723, 3.605, 9.041], [5.316, 6.043, 10.409], [5.495, 1.097, 9.462], [10.488, 4.592, 6.737], [1.016, 7.548, 5.326], [10.255, 3.547, 9.728], [3.54, 8.05, 5.954], [9.413, 3.357, 6.88], [6.368, 7.653, 14.089], [9.568, 3.301, 12.876], [0.295, 0.471, 7.939], [10.654, 2.309, 10.673], [10.304, 8.426, 5.995], [6.464, 6.781, 12.662], [1.853, 0.997, 5.899], [0.696, 8.424, 11.155], [6.302, 8.828, 10.144], [3.999, 1.485, 12.92], [0.397, 1.169, 13.057], [9.853, 1.922, 12.064], [9.912, 2.078, 6.013], [6.963, 6.157, 5.956], [9.266, 6.104, 12.766], [0.993, 4.45, 9.19], [3.625, 4.202, 6.058], [1.872, 6.428, 7.457], [2.233, 8.458, 11.776], [7.664, 8.301, 9.394], [3.504, 10.005, 9.898], [5.783, 4.732, 9.621], [8.531, 1.064, 11.825], [3.558, 1.579, 7.827], [3.666, 2.724, 5.368], [6.396, 3.573, 10.716], [4.36, 0.179, 8.694], [5.421, 1.304, 13.629], [4.324, 0.111, 5.753], [2.386, 6.914, 5.973], [5.187, 4.408, 6.425], [7.48, 7.823, 7.859], [10.386, 5.72, 11.704], [4.714, 9.126, 6.298], [2.556, 3.998, 7.281], [10.312, 9.021, 12.315], [8.135, 5.545, 15.651], [6.088, 7.399, 11.091], [3.486, -0.023, 12.455], [6.7, 4.818, 6.802], [1.29, 4.928, 7.693], [0.33, 6.94, 10.699], [8.836, 9.444, 9.35], [6.597, 5.772, 23.23], [1.347, 8.526, 21.47], [2.951, 5.25, 16.966], [1.338, 5.798, 21.278], [4.807, 7.576, 14.59], [10.398, 2.568, 15.642], [9.844, 4.502, 19.574], [4.851, 8.528, 21.458], [4.849, 0.553, 21.273], [6.597, 0.522, 23.226], [6.803, 9.167, 13.713], [3.094, 5.773, 23.224], [10.1, 9.646, 21.767], [8.345, 1.809, 22.863], [4.923, 4.712, 17.554], [8.346, 7.058, 22.86], [1.434, 0.025, 19.059], [8.288, 10.264, 17.516], [2.672, 4.927, 14.964], [4.847, 1.81, 22.857], [4.846, 3.276, 21.468], [4.647, 0.614, 19.209], [6.619, 4.587, 19.558], [10.097, 8.21, 23.295], [3.183, 5.933, 19.171], [8.164, 0.822, 19.196], [6.595, 8.213, 23.282], [5.205, 6.081, 19.125], [4.846, 7.063, 22.852], [8.099, 0.981, 14.932], [6.594, 2.963, 23.291], [8.612, 2.319, 17.841], [1.343, 3.274, 21.467], [10.094, 5.769, 23.23], [8.353, 8.523, 21.47], [7.069, 8.558, 17.87], [10.092, 4.392, 21.76], [10.093, 2.961, 23.288], [6.892, 7.196, 19.461], [10.043, 7.233, 19.904], [8.597, 6.117, 19.212], [3.093, 4.394, 21.76], [1.284, 8.664, 18.256], [3.1, 8.212, 23.281], [9.627, 0.869, 16.292], [10.1, 0.52, 23.239], [6.249, 0.638, 15.276], [1.342, 7.776, 14.312], [3.094, 2.962, 23.287], [3.1, 9.645, 21.756], [8.352, 0.547, 21.282], [4.848, 5.798, 21.275], [0.968, 0.778, 17.289], [1.345, 1.809, 22.859], [3.101, 0.521, 23.224], [6.31, 1.908, 19.112], [3.072, 10.081, 15.289], [6.64, 9.878, 19.511], [6.574, 3.401, 17.769], [6.597, 4.394, 21.762], [8.343, 3.269, 21.467], [1.344, 7.06, 22.859], [10.017, 10.43, 19.651], [7.374, 6.968, 15.215], [8.344, 5.797, 21.278], [1.372, 7.01, 19.371], [5.638, 2.115, 16.474], [3.191, 9.672, 19.768], [1.342, 0.551, 21.278], [3.001, 1.618, 18.889], [6.603, 9.645, 21.756], [4.123, 8.654, 16.287], [10.341, 3.966, 17.412], [2.852, 6.564, 13.578], [8.709, 10.03, 13.282], [10.196, 9.773, 15.207], [1.072, 3.466, 14.006], [4.244, 10.361, 17.456], [8.711, 7.492, 17.592], [7.89, 4.979, 17.243], [5.17, 7.589, 17.758], [0.996, 5.941, 17.73], [1.495, 9.888, 13.799], [0.328, 7.615, 16.245], [2.043, 3.521, 17.116], [2.902, 2.092, 13.936], [2.967, 1.538, 16.557], [7.449, 4.444, 14.704], [9.768, 5.629, 15.684], [6.144, 9.353, 16.18], [2.777, 7.208, 16.405], [7.786, 4.59, 12.577]]}, "notes_on_the_results": {"known_limit": "Where our DFT code holds a lanthanide's 4f shell in the core, it uses pslibrary's PAW files with an added f projector. That projector was set by agreement with VASP, so a repeat in VASP isn't wholly independent. "}, "run_times": ["melt and quench of 2 cells with the learned potential PET-MAD, 64 runs (164 atoms): 2,118 to 5,476 s each on 4 vCPUs (AMD EPYC, Intel Xeon).", "r²SCAN relaxation in VASP, 128 runs (164 atoms): 1,031 to 5,583 s each on 16 vCPUs (AMD EPYC, Intel Xeon).", "HSE06 single point in VASP, 4 runs (164 atoms): 1,487 to 2,239 s each on 16 vCPUs (AMD EPYC)."]}